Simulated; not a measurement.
{"what": "Modifying a surface, as before an etch: OH replaced by Cl, on hydroxylated monoclinic ZrO₂(001), with 7.5 bridging OH per nm²", "coverage": "4 exchanges in the cell, which is 3.7 per nm², or 1 for each (1×1) cell of the unreconstructed face", "series": "The coverage changes, through 1, 2, 4, 6 and 8 in the cell.", "method": "Plane-wave PAW DFT in our DFT code, with a smooth cutoff centred on 570 eV, a Γ-centred 2×2 mesh, a dipole correction, and Gaussian smearing of 0.02 eV, extrapolated to zero. Slabs and gases were relaxed in r²SCAN+rVV10. RPBE, rev-vdW-DF2 and HSE06 are single points on the r²SCAN+rVV10 structures and lattice, and of those only rev-vdW-DF2 has dispersion. The cell keeps the untreated lattice, so a modified layer can be strained. Energies have no zero-point, thermal or spin–orbit terms, and none is a barrier. Each slab's energy had a search for lower electronic states, spin-polarised ones included (a lighter one in HSE06). Each gas is the lowest of a few shapes, in each functional's own lowest spin, which needn't be the measured ground state.", "starting_surface": "Zr₃₂H₁₆O₇₂, over 107.3 Å². The slab was cut from the bulk crystal, with 4 trilayers, of which the lowest is held. Water was split on it, at places that were sought with the learned potential PET-MAD and ranked in r²SCAN+rVV10. Its back has the same ending, which is held too.", "search": "Basin hopping with short anneals, on the learned potentials PET-MAD-XS and PET-MAD-S (1.6), which have no spin, tried 8,533 structures, with the added atoms on the surface, in its bonds and beneath it. The lowest structures on like materials and with other added elements were also tried here, first on a learned potential. The surface's own atoms could move, but none was added or lost beyond the exchange, which fixes only the net composition. A structure didn't count if a molecule had come off (but for a hydride that hydrogen bonds hold), if two like added atoms had bonded, if one lay among the held atoms, or if it stood over 6 Å above the starting top. DFT calculated 16 of them and relaxed 16, with PET-MAD-S choosing the optimiser's steps. The lowest in this cell needn't be the real surface's form, nor one that it can reach.", "known_errors": "This surface's values haven't been checked against measurements. On elemental metals, r²SCAN+rVV10 overbound 14 measured adatoms by a mean 12% of their bonds (0.41 eV), and RPBE erred by 5%. Against nine measured enthalpies of reactions among main-group gases, the bare electronic energies were off by a mean 2% (0.16 eV) in r²SCAN+rVV10, 8% in RPBE, 5% in rev-vdW-DF2 and 2% in HSE06. Against four of tungsten's fluorides, which also lack spin–orbit coupling, r²SCAN+rVV10 overbound by a mean 7% (0.9 eV). Removal energies haven't been checked against measurements, and aren't etch rates. They can jump by several eV between coverages, with how well the hole heals. Of about 1,600 whose remaining atoms another calculation also reached, a fifth were over 10% lower with the rest in its lowest known form. RPBE's removal energies can be far below the others'. In one test each on Si, TiN and HfO₂, relaxing the slabs in RPBE at its own volume raised them by 1, 5 and 19% (up to 0.65 eV), which closed under a fifth of that difference. A second search, twice as hard and from another seed, ended over 0.05 eV a cell above or below the first in 3 of 78 plain overlayers, and in 33 of 76 rebuilt layers. Those 33 differed by a median 3% of the mean reaction energy (0.04 eV), and four by over 10%. On the same structures and one k-point, VASP differed from our DFT code by a mean 0.7% in both 173 reaction energies (0.01 eV) and 100 removal energies (0.03 eV).", "lowest_structure_in_r²SCAN+rVV10": "The added atoms lie on the surface, and break none of its back bonds.", "reaction_energies_eV (negative is downhill)": [{"reaction": "OH(surface) + HCl(g) → Cl(surface) + H₂O(g)", "mean_from_the_starting_surface": {"r²SCAN+rVV10": -0.01, "RPBE": -0.06, "rev-vdW-DF2": -0.01, "HSE06": -0.04}, "methods_on_its_sign": "too near zero to tell", "mean_from_2_to_4_in_the_cell": {"r²SCAN+rVV10": -0.01, "RPBE": -0.17, "rev-vdW-DF2": -0.02, "HSE06": -0.08}}, {"reaction": "OH(surface) + 1/2 Cl₂(g) → Cl(surface) + 1/2 O₂(g) + 1/2 H₂(g)", "mean_from_the_starting_surface": {"r²SCAN+rVV10": 1.52, "RPBE": 1.4, "rev-vdW-DF2": 1.55, "HSE06": 1.6}, "methods_on_its_sign": "they agree"}], "the_modified_layer": {"about": "All in r²SCAN+rVV10, as means over each group. For the surface's own atoms, two numbers are the values before and after the modification. Bonds are judged by distance. A back bond joins two of the starting surface's atoms, other than H and terminal groups, and counts as broken once it's 25% longer or another atom has gone into it. ICOHP (more negative for a stronger covalent bond, and not a bond energy) and the bond order ICOBI come from our DFT code's own, still provisional projection, and compare only between bonds of the same elements. Bader's charges are left out where their basins are in doubt. Löwdin's depend on the projection, and show only trends.", "added_atoms": [{"atoms": "2 Cl, bonded to 2 Zr", "height_over_those_Å": 2.06, "Bader_charge_e": -0.69, "Löwdin_charge_e": -0.37, "Cl–Zr": {"length_Å": 2.694, "range_Å": [2.5, 2.89], "ICOHP_eV": -2.75, "ICOBI": 0.45}}, {"atoms": "2 Cl, bonded to 1 Zr", "height_over_those_Å": 2.23, "Bader_charge_e": -0.71, "Löwdin_charge_e": -0.43, "Cl–Zr": {"length_Å": 2.509, "ICOHP_eV": -3.92, "ICOBI": 0.67}}], "lowest_and_highest_added_atom_over_the_starting_top_Å": [0.21, 0.56], "mean_distance_to_the_nearest_like_added_atom_Å": {"Cl": 5.02}, "the_surface's_atoms": [{"atoms": "6 Zr, bonded to 1 Cl of the added atoms", "rise_Å": -0.02, "Bader_charge_e": [2.66, 2.64], "change_of_Löwdin_charge_e": -0.04, "back_bonds_an_atom": {"before": 6.3, "kept": 5.3, "lost_in_the_exchange": 1.0}, "kept_back_bonds": {"to": "O", "length_Å": [2.127, 2.123], "ICOHP_eV": [-4.47, -4.51], "ICOBI": [0.595, 0.598]}}], "broken_back_bonds_in_the_cell": 0}, "levels_eV": {"about": "The edges are the highest filled and lowest empty levels on the mesh, from the vacuum over the top face. The whole slab's are often states of its untreated back, so the upper half's take only levels with a third or more of their weight above about the starting slab's middle, and can jump by 1 eV or more as a level crosses that share. They are a thin slab's, which may be surface states, and aren't the bulk's ionisation energy or electron affinity.", "edges": {"r²SCAN+rVV10": {"before": {"whole_slab": [-7.09, -2.69], "upper_half": [-7.09, -2.69]}, "after": {"whole_slab": [-7.55, -3.56], "upper_half": [-7.55, -3.56]}}, "HSE06": {"before": {"whole_slab": [-7.84, -2.32], "upper_half": [-7.84, -2.32]}, "after": {"whole_slab": [-8.21, -3.19], "upper_half": [-8.21, -3.19]}}}, "rise_of_the_vacuum_level_over_the_held_atoms'_potential": {"r²SCAN+rVV10": 0.84, "RPBE": 0.87, "rev-vdW-DF2": 0.79, "HSE06": 0.83}}, "other_structures": {"others_that_r²SCAN+rVV10_relaxed_to_within_0.01_to_0.2_eV_a_cell": 5, "some_with_other_sites_or_bonds (which needn't be the next lowest)": [{"r²SCAN+rVV10_energy_above_this_one_eV_a_cell": 0.06, "added_atoms": "3 Cl bonded to 2 Zr; 1 Cl bonded to 1 Zr. Broken bonds of the surface's own: 0."}, {"r²SCAN+rVV10_energy_above_this_one_eV_a_cell": 0.21, "added_atoms": "3 Cl bonded to 2 Zr; 1 Cl bonded to 1 Zr. Broken bonds of the surface's own: 1."}]}, "structure": {"about": "Relaxed in r²SCAN+rVV10, in Cartesian Å, and without its 78 deepest atoms.", "cell": [[10.255, 0.0, 0.0], [0.0, 10.464, 0.0], [0.0, 0.0, 31.0]], "added": ["Cl 8.76 9.59 14.11", "Cl 3.53 9.57 14.09", "Cl 3.07 4.09 13.77", "Cl 8.22 4.09 13.76"], "others": ["H 7.61 1.36 13.74", "H 2.46 1.38 13.73", "H 2.97 7.34 13.67", "H 8.13 7.38 13.66", "O 7.89 6.97 12.82", "O 2.75 6.94 12.81", "O 7.65 1.42 12.77", "O 2.53 1.43 12.77", "O 5.70 4.48 12.09", "O 5.80 9.67 12.08", "O 0.58 4.50 12.07", "O 0.69 9.69 12.04", "Zr 4.03 0.17 11.87", "Zr 9.17 0.17 11.87", "Zr 3.98 5.42 11.85", "Zr 9.11 5.43 11.85", "Zr 6.76 2.91 11.56", "Zr 1.63 2.92 11.56", "Zr 6.74 8.11 11.45", "Zr 1.62 8.10 11.45", "O 10.23 1.79 11.28", "O 5.10 1.78 11.27", "O 10.24 6.99 11.19", "O 5.12 6.98 11.19", "O 8.42 9.18 10.59", "O 3.30 9.17 10.58", "O 3.26 3.95 10.58", "O 8.38 3.95 10.58", "O 2.82 1.24 10.25", "O 7.95 1.24 10.25", "O 7.93 6.46 10.25", "O 2.80 6.46 10.24", "O 6.09 3.44 9.56", "O 0.97 3.43 9.56"]}, "run_times": ["r²SCAN+rVV10 relaxation of the starting surface in our DFT code, with other functionals' single points (120 atoms): 1,897 s on 16 vCPUs (Intel Xeon).", "r²SCAN+rVV10 relaxations of a gas in our DFT code, with other functionals' single points, 5 runs (2 to 3 atoms): 29 to 800 s each on 8 vCPUs (AMD EPYC).", "relaxations with the treatment undone, on the learned potential PET-MAD-S (1.6): 314 s on 16 vCPUs (Intel Xeon).", "HSE06 single points in our DFT code, from r²SCAN+rVV10's states (120 atoms): 1,622 s on 32 vCPUs (AMD EPYC 9755).", "basin hopping on the learned potentials PET-MAD-XS and PET-MAD-S (1.6), 2 runs (116 atoms): 1,319 to 1,389 s each on 16 vCPUs (Intel Xeon).", "r²SCAN+rVV10 relaxations of a coverage's candidates in our DFT code, with other functionals' single points (116 atoms): 8,167 s on 16 vCPUs (Intel Xeon).", "relaxations with a learned potential, and not DFT, 3 runs (116 atoms): 1 to 2 s each on one shared H100.", "a look for atoms to remove, on the learned potential PET-MAD-S (1.6): 3 s on 16 vCPUs (Intel Xeon).", "HSE06 single points in our DFT code, from r²SCAN+rVV10's states (116 atoms): 48 s on one H100."]}